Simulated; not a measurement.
{"formula": "RbTi2Cl7", "space_group": "P2_1/m", "property": "altermagnetism and spin splitting", "method": {"name": "r²SCAN+U+rVV10 (U = 1.4 eV on Ti)", "program": "dft", "known_error": "Its classing of a given order agreed with a second analysis for all 137 antiferromagnets in our tests, so it is as sure as the calculated order and structure."}, "notes": ["The remaining notes are on the crystal's structure and ground state.", "In our tests on five chlorides and bromides, the gap in r²SCAN with a U was up to 1.5 eV too narrow.", "r²SCAN+U+rVV10 can choose the wrong magnetic order, or give one to a crystal that really has none.", "A U can give moments to a compound with one d electron that really has none, as it does the metal SrVO₃, and VO₂, whose ions really pair."], "values": {"is_altermagnet": false, "largest_spin_moment_within_a_sphere_μB": 0.78, "best_other_order_less_best_altermagnet_meV_per_magnetic_atom": -7.6}, "structure": {"cell": {"a": 6.205, "b": 11.609, "c": 7.067, "beta": 90.71}, "sites": [["Rb", "2e", 0.0594, 0.25, 0.3655], ["Ti", "4f", 0.4032, 0.1094, 0.8525], ["Cl", "2e", 0.1005, 0.25, 0.8661], ["Cl", "2e", 0.5569, 0.25, 0.6259], ["Cl", "2e", 0.5566, 0.25, 0.0897], ["Cl", "4f", 0.2428, 0.4991, 0.6242], ["Cl", "4f", 0.2632, 0.4992, 0.1197]], "relaxed_in": "r²SCAN+U+rVV10 (U = 1.4 eV on Ti)", "starting_structure": "a guess, made by putting other elements into another crystal's structure, and relaxing or resizing it with learned potentials"}, "ground_state": {"method": "r²SCAN+U+rVV10", "program": "dft", "energy_above_hull_meV_per_atom": 0, "magnetic_order": "antiferromagnetic"}, "notes_on_the_results": {"notes": ["In the calculated order, spins are parallel out to 3.26 Å, and opposed in all of the Ti–Ti pairs at 3.49 Å. The real crystal's pattern can be another.", "It isn't an altermagnet, since an inversion takes one spin's atoms to the other's, which makes the two spins' bands the same at every k-point. Of the orders that were searched, the best altermagnet lies 7.6 meV per Ti higher. That compares the best order of each sort on the structure and k-points of the search's rougher runs, and so leaves out what each gains by relaxing."]}}